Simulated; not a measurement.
{"material": "amorphous Si₀.₈Ga₀.₂O₁.₃₈N₀.₃₅ on Ga₂AsSb", "family": "amorphous insulators on silicon, germanium and other cubic channels", "design": {"channel": "Ga2AsSb", "host": "Si", "guest": "Ga", "share": 0.2, "nitrogen": 0.2}, "what": "one periodic stack of amorphous Si₀.₈Ga₀.₂O₁.₃₈N₀.₃₅ and Ga₂AsSb(001), with two interfaces", "formula": "Ga60As20N22O93Sb20Si48", "method": "A stack is periodic, with two abrupt interfaces on Ga₂AsSb(001), and has no native oxide, interlayer, hydrogen or fixed charge. Both of the channel's faces end in Ga. The insulator has just enough extra anions to take the electrons of the faces' cut bonds. The channel is an unstrained, ordered cell of eight atoms, and not a random alloy. The insulator was melted and quenched between the faces by the learned potential PET-MAD, with every mass set to 25 u, under restraints that keep the channel whole, its back bonds free of anions, the anions apart and the film unpolarised. Then r²SCAN relaxed it for up to about eight steps at one k-point, with the channel's inner planes held, and lined up the two sides by the potentials at their atoms. The insulator's edges are medians over 6 cells of the glass alone, which PET-MAD quenched and r²SCAN relaxed. They are from PBE0 with 1/ε∞ of exact exchange, in one snapshot of PET-MAD's zero-point and 300 K vibrations. The channel's edges are HSE06's at r²SCAN's lattice, with the valence edge raised as spin–orbit coupling raises r²SCAN's. The code is our DFT code, but for the channel's lattice and spin–orbit shift and the glass's ε∞, which are VASP's.", "check_against_measurements": {"summary": "This method failed its check, against internal photoemission from one group on 12 channels and photoemission from seven groups on silicon. Between channels, a change in the insulator's conduction edge over the channel's valence edge was 0.68 eV off (root mean square), where 0.5 was allowed and predicting no change gives 0.70. A change of insulator was 0.69 eV off for electrons, against 0.64, and 0.87 for holes, against 0.92. Without silica, both were about twice as far off as predicting no change. Against internal photoemission, the conduction edges of insulators other than silica lay 0.5 eV too low on silicon, on average, and 0.5 eV too high on germanium. Barriers for holes were 0.7 eV too high on average, and Al₂O₃'s and HfO₂'s on silicon 0.9 to 2.3 eV too high. Nine of the alloy channels weren't compared, SiGe among them. The channel's gap, which the barrier for electrons subtracts, is unchecked, as are the density, the permittivity and the bonds.", "properties": {}}, "caveats": ["The potential feels no long-range field, and it sets where the ions near the interface end up, and so the interface's dipole. Melting eight pairs again in r²SCAN moved their mean barriers by up to 0.7 eV, and the standard errors leave that out.", "A stack has a gap if r²SCAN gives it over 0.3 eV at its one k-point. The others are averaged in, and the mean is unsound if they are the majority.", "By our own rule, a cell is partly crystallised if its cations' strongest Bragg peak is over half a perfect crystal's. Glassy ones have 0.15 to 0.4 of it, and some lie between.", "The hybrid's gaps of these glasses can miss those of real films by about 2 eV either way. Silica's is 9.9 eV against a measured 8.9 (Afanas'ev and Stesmans, 2000)."], "this_stack": {"electron_barrier_ev": 3.153, "hole_barrier_ev": 3.237, "r2scan_gap_at_one_k_point_ev": 1.297}, "mean_of_all_stacks": {"electron_barrier_ev": 2.849, "hole_barrier_ev": 3.535, "percent_with_a_gap": 90.0}, "partly_crystallised": false, "strongest_bragg_peak_of_the_cations": 0.207, "mean_atom_of_the_channel_faces": {"bonds_to_insulator_anions": 1.875, "bonds_to_insulator_cations": 0.188, "bonds_along_the_face": 0.0, "share_with_under_four_bonds": 0.125}, "largest_force_left_ev_angstrom": 0.095, "quench_ps": 13.8, "structure_from_learned_potential": {"lattice_angstrom": [[11.814, 0.0, 0.0], [0.0, 11.814, 0.0], [0.0, 0.0, 33.089]], "sites_fractional": [["Ga", 0.9933, 0.0039, 0.4438], ["Ga", 0.1947, 0.1999, 0.4518], ["Ga", 0.9809, 0.4762, 0.4451], ["Ga", 0.263, 0.7921, 0.4453], ["Ga", 0.4786, 0.9687, 0.445], ["Ga", 0.7365, 0.284, 0.4424], ["Ga", 0.4985, 0.484, 0.4457], ["Ga", 0.7634, 0.7904, 0.444], ["As", 0.1215, 0.3656, 0.4046], ["Sb", 0.3704, 0.1299, 0.407], ["As", 0.12, 0.8808, 0.401], ["Sb", 0.3761, 0.6321, 0.4053], ["As", 0.6232, 0.3901, 0.3955], ["Sb", 0.8584, 0.131, 0.4021], ["As", 0.6191, 0.8758, 0.399], ["Sb", 0.8737, 0.6315, 0.403], ["Ga", 0.0053, 0.2472, 0.3579], ["Ga", 0.2427, 0.0051, 0.3579], ["Ga", 0.0116, 0.7476, 0.3571], ["Ga", 0.2411, 0.5001, 0.3599], ["Ga", 0.5095, 0.251, 0.3575], ["Ga", 0.7362, 0.0013, 0.3562], ["Ga", 0.5092, 0.7445, 0.3564], ["Ga", 0.7457, 0.5088, 0.3551], ["As", 0.125, 0.125, 0.3124], ["Sb", 0.375, 0.375, 0.3124], ["As", 0.125, 0.625, 0.3124], ["Sb", 0.375, 0.875, 0.3124], ["As", 0.625, 0.125, 0.3124], ["Sb", 0.875, 0.375, 0.3124], ["As", 0.625, 0.625, 0.3124], ["Sb", 0.875, 0.875, 0.3124], ["Ga", 0.0087, 0.0, 0.2678], ["Ga", 0.2413, 0.25, 0.2678], ["Ga", 0.0087, 0.5, 0.2678], ["Ga", 0.2413, 0.75, 0.2678], ["Ga", 0.5087, 0.0, 0.2678], ["Ga", 0.7413, 0.25, 0.2678], ["Ga", 0.5087, 0.5, 0.2678], ["Ga", 0.7413, 0.75, 0.2678], ["As", 0.125, 0.375, 0.2231], ["Sb", 0.375, 0.125, 0.2231], ["As", 0.125, 0.875, 0.2231], ["Sb", 0.375, 0.625, 0.2231], ["As", 0.625, 0.375, 0.2231], ["Sb", 0.875, 0.125, 0.2231], ["As", 0.625, 0.875, 0.2231], ["Sb", 0.875, 0.625, 0.2231], ["Ga", 0.0087, 0.25, 0.1785], ["Ga", 0.2413, 0.0, 0.1785], ["Ga", 0.0087, 0.75, 0.1785], ["Ga", 0.2413, 0.5, 0.1785], ["Ga", 0.5087, 0.25, 0.1785], ["Ga", 0.7413, 0.0, 0.1785], ["Ga", 0.5087, 0.75, 0.1785], ["Ga", 0.7413, 0.5, 0.1785], ["As", 0.125, 0.125, 0.1339], ["Sb", 0.375, 0.375, 0.1339], ["As", 0.125, 0.625, 0.1339], ["Sb", 0.375, 0.875, 0.1339], ["As", 0.625, 0.125, 0.1339], ["Sb", 0.875, 0.375, 0.1339], ["As", 0.625, 0.625, 0.1339], ["Sb", 0.875, 0.875, 0.1339], ["Ga", 0.0126, 0.9961, 0.0887], ["Ga", 0.2385, 0.2543, 0.0873], ["Ga", 0.0091, 0.5043, 0.0865], ["Ga", 0.2427, 0.7525, 0.0874], ["Ga", 0.4991, 0.0099, 0.0915], ["Ga", 0.7418, 0.2495, 0.0918], ["Ga", 0.5029, 0.5093, 0.0903], ["Ga", 0.7425, 0.7522, 0.0898], ["As", 0.1344, 0.3864, 0.0389], ["Sb", 0.3707, 0.1291, 0.0428], ["As", 0.1332, 0.8802, 0.0406], ["Sb", 0.3858, 0.6386, 0.0414], ["As", 0.6222, 0.3792, 0.0512], ["Sb", 0.8848, 0.1339, 0.0475], ["As", 0.6233, 0.8879, 0.0525], ["Sb", 0.8824, 0.6409, 0.0407], ["Ga", 0.0133, 0.2542, 0.9992], ["Ga", 0.2292, 0.028, 0.9934], ["Ga", 0.0429, 0.7389, 0.9945], ["Ga", 0.26, 0.5187, 0.993], ["Ga", 0.5252, 0.2474, 0.0058], ["Ga", 0.7141, 0.0375, 0.0144], ["Ga", 0.5213, 0.781, 0.0017], ["Ga", 0.7589, 0.4817, 0.0112], ["Si", 0.6793, 0.1056, 0.5968], ["Si", 0.658, 0.9434, 0.6679], ["O", 0.5866, 0.5168, 0.4904], ["O", 0.6527, 0.9928, 0.6225], ["Si", 0.2198, 0.7347, 0.6662], ["O", 0.9848, 0.4722, 0.8343], ["Si", 0.3059, 0.5967, 0.8265], ["N", 0.1338, 0.8223, 0.6962], ["N", 0.8495, 0.4236, 0.6964], ["O", 0.174, 0.7455, 0.6188], ["O", 0.337, 0.0414, 0.7952], ["Si", 0.7732, 0.48, 0.66], ["Si", 0.8536, 0.8943, 0.522], ["Si", 0.6918, 0.0362, 0.818], ["O", 0.6281, 0.4921, 0.8687], ["O", 0.5527, 0.2558, 0.8736], ["O", 0.1013, 0.0895, 0.4686], ["O", 0.636, 0.4009, 0.5739], ["Si", 0.1527, 0.598, 0.503], ["O", 0.5313, 0.0566, 0.916], ["O", 0.7245, 0.2743, 0.9162], ["O", 0.3297, 0.1221, 0.874], ["N", 0.3227, 0.7371, 0.8334], ["N", 0.7434, 0.8986, 0.8171], ["Si", 0.9248, 0.1159, 0.5608], ["N", 0.4805, 0.8837, 0.5501], ["N", 0.2099, 0.3498, 0.6532], ["N", 0.4544, 0.3579, 0.6354], ["Si", 0.3115, 0.8127, 0.8771], ["O", 0.9002, 0.8617, 0.8792], ["N", 0.1203, 0.4057, 0.5697], ["Ga", 0.5183, 0.3581, 0.6892], ["O", 0.1022, 0.5583, 0.8975], ["Si", 0.3718, 0.5902, 0.9095], ["N", 0.7601, 0.5755, 0.5421], ["O", 0.8977, 0.7669, 0.531], ["Si", 0.05, 0.0547, 0.7875], ["O", 0.6089, 0.0831, 0.556], ["Si", 0.8115, 0.7348, 0.6488], ["O", 0.7361, 0.708, 0.772], ["Si", 0.475, 0.7743, 0.6678], ["O", 0.2399, 0.2559, 0.5161], ["O", 0.7607, 0.617, 0.6659], ["Si", 0.0778, 0.533, 0.5858], ["Si", 0.3331, 0.279, 0.6384], ["O", 0.2208, 0.9178, 0.8735], ["Si", 0.617, 0.6212, 0.8802], ["O", 0.6325, 0.218, 0.6189], ["O", 0.3393, 0.5063, 0.946], ["Si", 0.8559, 0.6688, 0.5613], ["O", 0.4237, 0.428, 0.7244], ["Ga", 0.1337, 0.2753, 0.6046], ["O", 0.5534, 0.0546, 0.8251], ["O", 0.4876, 0.0822, 0.7348], ["O", 0.8166, 0.4602, 0.6137], ["O", 0.9341, 0.9833, 0.5457], ["O", 0.5622, 0.6714, 0.5479], ["Si", 0.2142, 0.9023, 0.7297], ["O", 0.8661, 0.3661, 0.4652], ["N", 0.0444, 0.7688, 0.9375], ["Si", 0.1022, 0.2216, 0.8545], ["Ga", 0.3712, 0.5821, 0.7198], ["O", 0.1505, 0.3504, 0.8637], ["O", 0.7229, 0.664, 0.9084], ["O", 0.8554, 0.3699, 0.5461], ["O", 0.5359, 0.8922, 0.6818], ["N", 0.2752, 0.7055, 0.9115], ["O", 0.9016, 0.1774, 0.5166], ["O", 0.1787, 0.547, 0.822], ["O", 0.6366, 0.8658, 0.9207], ["Ga", 0.5819, 0.1975, 0.9277], ["O", 0.1587, 0.6304, 0.5554], ["O", 0.501, 0.639, 0.9077], ["O", 0.4336, 0.3546, 0.4644], ["O", 0.3332, 0.0601, 0.5328], ["O", 0.6827, 0.7211, 0.4833], ["O", 0.8318, 0.823, 0.9532], ["O", 0.3409, 0.7994, 0.6624], ["Si", 0.1411, 0.6657, 0.9261], ["Si", 0.1648, 0.4799, 0.6702], ["Si", 0.3318, 0.1911, 0.5495], ["O", 0.2135, 0.7067, 0.4869], ["O", 0.2672, 0.008, 0.9417], ["O", 0.8834, 0.4041, 0.8971], ["O", 0.0468, 0.3366, 0.4985], ["O", 0.3805, 0.1828, 0.6721], ["Si", 0.2788, 0.1663, 0.7893], ["Ga", 0.8418, 0.0459, 0.7271], ["O", 0.943, 0.7565, 0.6616], ["O", 0.9235, 0.7972, 0.7378], ["Si", 0.4885, 0.7534, 0.5754], ["O", 0.2451, 0.8575, 0.5502], ["N", 0.7031, 0.0497, 0.6984], ["Si", 0.239, 0.0423, 0.8955], ["O", 0.5705, 0.0006, 0.4863], ["O", 0.4867, 0.6712, 0.6997], ["O", 0.028, 0.5707, 0.4875], ["O", 0.9402, 0.1246, 0.7653], ["Si", 0.9464, 0.4932, 0.7191], ["N", 0.7828, 0.3476, 0.8228], ["N", 0.2815, 0.2117, 0.5964], ["O", 0.9712, 0.992, 0.9383], ["O", 0.1247, 0.9762, 0.7573], ["Si", 0.5852, 0.3458, 0.6154], ["O", 0.4308, 0.8726, 0.8892], ["Si", 0.3566, 0.1113, 0.7121], ["Ga", 0.8204, 0.2023, 0.8037], ["Ga", 0.4732, 0.9812, 0.7834], ["O", 0.0293, 0.1714, 0.5846], ["O", 0.7772, 0.1053, 0.8462], ["Ga", 0.6729, 0.348, 0.8645], ["O", 0.3555, 0.526, 0.8654], ["O", 0.6694, 0.2571, 0.4901], ["O", 0.4635, 0.8895, 0.969], ["O", 0.7214, 0.9048, 0.5354], ["O", 0.6502, 0.7131, 0.9811], ["N", 0.1422, 0.1554, 0.8094], ["Si", 0.6247, 0.1332, 0.73], ["Si", 0.8862, 0.8749, 0.8314], ["O", 0.9783, 0.9704, 0.8171], ["O", 0.8675, 0.9047, 0.4719], ["O", 0.2941, 0.9934, 0.7054], ["N", 0.7114, 0.1111, 0.7717], ["Si", 0.8441, 0.322, 0.9342], ["O", 0.6371, 0.1417, 0.9868], ["O", 0.3635, 0.6931, 0.5771], ["Si", 0.8738, 0.7057, 0.7691], ["N", 0.2484, 0.5958, 0.6825], ["O", 0.2764, 0.1892, 0.7404], ["Ga", 0.3966, 0.4058, 0.7802], ["O", 0.6168, 0.7022, 0.84], ["O", 0.9186, 0.7505, 0.8128], ["O", 0.4954, 0.2956, 0.9565], ["Si", 0.9007, 0.3741, 0.8496], ["Ga", 0.5293, 0.299, 0.5015], ["O", 0.9248, 0.5829, 0.7545], ["Si", 0.9128, 0.3106, 0.5079], ["Ga", 0.448, 0.1786, 0.8466], ["Si", 0.9408, 0.8621, 0.9252], ["O", 0.9608, 0.5892, 0.5734], ["N", 0.115, 0.1262, 0.894], ["O", 0.0856, 0.5359, 0.634], ["N", 0.372, 0.2695, 0.8062], ["O", 0.4524, 0.2524, 0.545], ["O", 0.9472, 0.9727, 0.6959], ["N", 0.536, 0.8381, 0.7808], ["O", 0.2229, 0.4788, 0.5015], ["O", 0.8125, 0.1234, 0.5888], ["Si", 0.7656, 0.4513, 0.5682], ["O", 0.967, 0.2492, 0.8459], ["N", 0.948, 0.23, 0.9468], ["Si", 0.6463, 0.6213, 0.5136], ["O", 0.0766, 0.4685, 0.7099], ["O", 0.5294, 0.753, 0.6223], ["O", 0.3549, 0.8945, 0.4782], ["N", 0.3751, 0.569, 0.7809], ["Si", 0.1076, 0.4822, 0.8564], ["O", 0.8291, 0.3982, 0.9745], ["Si", 0.5118, 0.9254, 0.9245], ["Si", 0.237, 0.7404, 0.5758], ["Si", 0.1616, 0.3703, 0.5229], ["Si", 0.6563, 0.7848, 0.803], ["Si", 0.7097, 0.7655, 0.941], ["Si", 0.5965, 0.9645, 0.5319], ["Si", 0.9887, 0.8414, 0.6972], ["Ga", 0.4034, 0.7561, 0.7859], ["O", 0.7436, 0.8376, 0.6687], ["O", 0.6031, 0.2628, 0.7189], ["O", 0.8055, 0.734, 0.6003], ["O", 0.1443, 0.6172, 0.9746], ["O", 0.6451, 0.4194, 0.6555], ["O", 0.106, 0.1264, 0.9798], ["Si", 0.0307, 0.1163, 0.9359], ["O", 0.2985, 0.8149, 0.7511], ["Si", 0.352, 0.9247, 0.5286]]}, "structure_after_r2scan": {"lattice_angstrom": [[11.814, 0.0, 0.0], [0.0, 11.814, 0.0], [0.0, 0.0, 33.089]], "sites_fractional": [["Ga", 0.9921, 0.001, 0.4434], ["Ga", 0.1947, 0.1988, 0.4519], ["Ga", 0.9782, 0.4724, 0.4448], ["Ga", 0.2615, 0.7883, 0.4449], ["Ga", 0.4767, 0.9644, 0.4444], ["Ga", 0.7337, 0.2833, 0.4417], ["Ga", 0.4949, 0.4788, 0.4454], ["Ga", 0.7616, 0.7856, 0.4444], ["As", 0.12, 0.3625, 0.4051], ["Sb", 0.3691, 0.1276, 0.4076], ["As", 0.1191, 0.8787, 0.4008], ["Sb", 0.3763, 0.6302, 0.4055], ["As", 0.6212, 0.3897, 0.3945], ["Sb", 0.8565, 0.1295, 0.4027], ["As", 0.619, 0.8729, 0.399], ["Sb", 0.8738, 0.6299, 0.4033], ["Ga", 0.0036, 0.2448, 0.358], ["Ga", 0.242, 0.0046, 0.358], ["Ga", 0.0106, 0.7463, 0.357], ["Ga", 0.2394, 0.4984, 0.3603], ["Ga", 0.507, 0.2481, 0.3577], ["Ga", 0.7355, 0.0004, 0.3563], ["Ga", 0.5083, 0.7428, 0.3562], ["Ga", 0.7457, 0.5093, 0.3549], ["As", 0.125, 0.125, 0.3124], ["Sb", 0.375, 0.375, 0.3124], ["As", 0.125, 0.625, 0.3124], ["Sb", 0.375, 0.875, 0.3124], ["As", 0.625, 0.125, 0.3124], ["Sb", 0.875, 0.375, 0.3124], ["As", 0.625, 0.625, 0.3124], ["Sb", 0.875, 0.875, 0.3124], ["Ga", 0.0087, 0.0, 0.2678], ["Ga", 0.2413, 0.25, 0.2678], ["Ga", 0.0087, 0.5, 0.2678], ["Ga", 0.2413, 0.75, 0.2678], ["Ga", 0.5087, 0.0, 0.2678], ["Ga", 0.7413, 0.25, 0.2678], ["Ga", 0.5087, 0.5, 0.2678], ["Ga", 0.7413, 0.75, 0.2678], ["As", 0.125, 0.375, 0.2231], ["Sb", 0.375, 0.125, 0.2231], ["As", 0.125, 0.875, 0.2231], ["Sb", 0.375, 0.625, 0.2231], ["As", 0.625, 0.375, 0.2231], ["Sb", 0.875, 0.125, 0.2231], ["As", 0.625, 0.875, 0.2231], ["Sb", 0.875, 0.625, 0.2231], ["Ga", 0.0087, 0.25, 0.1785], ["Ga", 0.2413, 0.0, 0.1785], ["Ga", 0.0087, 0.75, 0.1785], ["Ga", 0.2413, 0.5, 0.1785], ["Ga", 0.5087, 0.25, 0.1785], ["Ga", 0.7413, 0.0, 0.1785], ["Ga", 0.5087, 0.75, 0.1785], ["Ga", 0.7413, 0.5, 0.1785], ["As", 0.125, 0.125, 0.1339], ["Sb", 0.375, 0.375, 0.1339], ["As", 0.125, 0.625, 0.1339], ["Sb", 0.375, 0.875, 0.1339], ["As", 0.625, 0.125, 0.1339], ["Sb", 0.875, 0.375, 0.1339], ["As", 0.625, 0.625, 0.1339], ["Sb", 0.875, 0.875, 0.1339], ["Ga", 0.0149, 0.9931, 0.0885], ["Ga", 0.2404, 0.2507, 0.0871], ["Ga", 0.011, 0.5015, 0.0861], ["Ga", 0.2453, 0.7484, 0.0872], ["Ga", 0.5011, 0.0071, 0.0909], ["Ga", 0.7433, 0.2475, 0.0916], ["Ga", 0.5054, 0.506, 0.0903], ["Ga", 0.7459, 0.7483, 0.0895], ["As", 0.1349, 0.3804, 0.0384], ["Sb", 0.3705, 0.1236, 0.042], ["As", 0.1338, 0.874, 0.0402], ["Sb", 0.3871, 0.6327, 0.0409], ["As", 0.6217, 0.3737, 0.0506], ["Sb", 0.8847, 0.1291, 0.0473], ["As", 0.6246, 0.882, 0.0521], ["Sb", 0.8831, 0.6346, 0.0396], ["Ga", 0.0142, 0.2465, 0.9992], ["Ga", 0.2294, 0.0187, 0.9931], ["Ga", 0.0438, 0.7319, 0.9941], ["Ga", 0.26, 0.5116, 0.9929], ["Ga", 0.5253, 0.2412, 0.0052], ["Ga", 0.7157, 0.0307, 0.0141], ["Ga", 0.5224, 0.773, 0.0013], ["Ga", 0.7586, 0.475, 0.0105], ["Si", 0.677, 0.0988, 0.5963], ["Si", 0.6531, 0.9355, 0.6667], ["O", 0.5841, 0.5068, 0.4907], ["O", 0.6514, 0.9841, 0.6211], ["Si", 0.216, 0.7271, 0.6654], ["O", 0.9833, 0.4601, 0.8348], ["Si", 0.3036, 0.5862, 0.8261], ["N", 0.1302, 0.8151, 0.6952], ["N", 0.8485, 0.4153, 0.695], ["O", 0.1706, 0.7369, 0.6178], ["O", 0.3347, 0.0308, 0.7943], ["Si", 0.7711, 0.4726, 0.6593], ["Si", 0.8507, 0.89, 0.5215], ["Si", 0.6898, 0.0244, 0.8173], ["O", 0.6271, 0.4811, 0.8682], ["O", 0.5511, 0.2446, 0.8732], ["O", 0.1023, 0.0859, 0.4668], ["O", 0.6339, 0.3937, 0.5735], ["Si", 0.1497, 0.5927, 0.5024], ["O", 0.5282, 0.0466, 0.9163], ["O", 0.7238, 0.2618, 0.9158], ["O", 0.3274, 0.1116, 0.8732], ["N", 0.3209, 0.7267, 0.8329], ["N", 0.7405, 0.8864, 0.8166], ["Si", 0.922, 0.1112, 0.5598], ["N", 0.478, 0.8779, 0.5492], ["N", 0.2079, 0.344, 0.6524], ["N", 0.4529, 0.3489, 0.635], ["Si", 0.3099, 0.8024, 0.8765], ["O", 0.8994, 0.8558, 0.8789], ["N", 0.1186, 0.4017, 0.5692], ["Ga", 0.5164, 0.3479, 0.6886], ["O", 0.1011, 0.547, 0.8978], ["Si", 0.3701, 0.5798, 0.9088], ["N", 0.7585, 0.5691, 0.5412], ["O", 0.8933, 0.7622, 0.5306], ["Si", 0.0469, 0.045, 0.7871], ["O", 0.6056, 0.0786, 0.5555], ["Si", 0.8069, 0.7271, 0.6484], ["O", 0.7332, 0.6958, 0.7717], ["Si", 0.4707, 0.766, 0.6665], ["O", 0.2368, 0.251, 0.5154], ["O", 0.7566, 0.609, 0.6654], ["Si", 0.0748, 0.5283, 0.5857], ["Si", 0.3302, 0.2719, 0.6378], ["O", 0.2192, 0.9072, 0.8733], ["Si", 0.6148, 0.6103, 0.8795], ["O", 0.6313, 0.2108, 0.6188], ["O", 0.3375, 0.4971, 0.9457], ["Si", 0.8525, 0.6638, 0.561], ["O", 0.4196, 0.418, 0.7232], ["Ga", 0.1304, 0.2705, 0.6041], ["O", 0.5517, 0.0451, 0.8238], ["O", 0.4834, 0.073, 0.7339], ["O", 0.8142, 0.4544, 0.6129], ["O", 0.9323, 0.9783, 0.545], ["O", 0.5595, 0.6644, 0.547], ["Si", 0.2109, 0.8942, 0.7289], ["O", 0.8638, 0.3628, 0.4646], ["N", 0.0437, 0.7601, 0.937], ["Si", 0.1008, 0.2103, 0.8549], ["Ga", 0.3681, 0.5728, 0.7189], ["O", 0.1498, 0.3391, 0.864], ["O", 0.7208, 0.6547, 0.9073], ["O", 0.8532, 0.3636, 0.5455], ["O", 0.5304, 0.8848, 0.6801], ["N", 0.2739, 0.6951, 0.9108], ["O", 0.8986, 0.1719, 0.5153], ["O", 0.1766, 0.5356, 0.822], ["O", 0.634, 0.8557, 0.9207], ["Ga", 0.5811, 0.1869, 0.9274], ["O", 0.1559, 0.6252, 0.5543], ["O", 0.4996, 0.6281, 0.9073], ["O", 0.4312, 0.3482, 0.4632], ["O", 0.3316, 0.0555, 0.5317], ["O", 0.6774, 0.7121, 0.4818], ["O", 0.8302, 0.8124, 0.9523], ["O", 0.3369, 0.7915, 0.661], ["Si", 0.1398, 0.656, 0.9257], ["Si", 0.1612, 0.4729, 0.6698], ["Si", 0.3291, 0.1863, 0.5487], ["O", 0.2093, 0.7008, 0.4855], ["O", 0.267, 0.9977, 0.9414], ["O", 0.8808, 0.3938, 0.8975], ["O", 0.0441, 0.3311, 0.4981], ["O", 0.3758, 0.1748, 0.6714], ["Si", 0.2762, 0.1557, 0.7889], ["Ga", 0.8324, 0.0344, 0.7284], ["O", 0.938, 0.7484, 0.6612], ["O", 0.9273, 0.7742, 0.7384], ["Si", 0.4855, 0.747, 0.5742], ["O", 0.2422, 0.8529, 0.5495], ["N", 0.697, 0.0416, 0.6971], ["Si", 0.2376, 0.0316, 0.8953], ["O", 0.5671, 0.9974, 0.4858], ["O", 0.4824, 0.6623, 0.6982], ["O", 0.0244, 0.5652, 0.4874], ["O", 0.9376, 0.1169, 0.766], ["Si", 0.9436, 0.4813, 0.7198], ["N", 0.7819, 0.3342, 0.823], ["N", 0.2782, 0.207, 0.5954], ["O", 0.9704, 0.9815, 0.9397], ["O", 0.1224, 0.969, 0.7564], ["Si", 0.5835, 0.3386, 0.6151], ["O", 0.4294, 0.8623, 0.8885], ["Si", 0.3529, 0.1025, 0.7114], ["Ga", 0.8215, 0.1899, 0.8036], ["Ga", 0.4709, 0.9705, 0.7827], ["O", 0.0259, 0.1676, 0.5834], ["O", 0.7755, 0.0929, 0.8454], ["Ga", 0.6712, 0.3368, 0.864], ["O", 0.354, 0.5155, 0.8649], ["O", 0.6669, 0.2528, 0.4891], ["O", 0.4602, 0.8783, 0.9685], ["O", 0.7182, 0.9001, 0.5342], ["O", 0.65, 0.7029, 0.9807], ["N", 0.1399, 0.1445, 0.8095], ["Si", 0.6203, 0.1236, 0.7293], ["Si", 0.8829, 0.8632, 0.8311], ["O", 0.9752, 0.9566, 0.8152], ["O", 0.8651, 0.9003, 0.4715], ["O", 0.2905, 0.9848, 0.7043], ["N", 0.7102, 0.0976, 0.7705], ["Si", 0.8423, 0.3106, 0.9344], ["O", 0.6362, 0.1339, 0.9871], ["O", 0.3601, 0.6878, 0.5753], ["Si", 0.8709, 0.6893, 0.7703], ["N", 0.2446, 0.5887, 0.6819], ["O", 0.2723, 0.1791, 0.74], ["Ga", 0.3928, 0.3955, 0.7791], ["O", 0.6125, 0.6902, 0.8391], ["O", 0.9134, 0.7364, 0.8139], ["O", 0.4967, 0.2883, 0.9556], ["Si", 0.8989, 0.3624, 0.8501], ["Ga", 0.528, 0.2975, 0.5012], ["O", 0.9185, 0.5638, 0.7571], ["Si", 0.9102, 0.3054, 0.5071], ["Ga", 0.4455, 0.1691, 0.8461], ["Si", 0.9395, 0.8531, 0.9249], ["O", 0.9586, 0.5866, 0.5737], ["N", 0.1137, 0.1149, 0.8942], ["O", 0.0802, 0.5278, 0.634], ["N", 0.3698, 0.2591, 0.8054], ["O", 0.4492, 0.2483, 0.5439], ["O", 0.9385, 0.9579, 0.6995], ["N", 0.5328, 0.8271, 0.7801], ["O", 0.2197, 0.4734, 0.5004], ["O", 0.8098, 0.1176, 0.5878], ["Si", 0.7632, 0.445, 0.5676], ["O", 0.9655, 0.2374, 0.8468], ["N", 0.9474, 0.2199, 0.9471], ["Si", 0.6437, 0.6135, 0.513], ["O", 0.0744, 0.4611, 0.71], ["O", 0.5257, 0.7446, 0.6211], ["O", 0.3522, 0.8902, 0.4777], ["N", 0.3719, 0.5579, 0.7803], ["Si", 0.106, 0.4706, 0.8566], ["O", 0.826, 0.3863, 0.9748], ["Si", 0.5089, 0.9149, 0.9242], ["Si", 0.2337, 0.7351, 0.5749], ["Si", 0.1588, 0.3657, 0.5224], ["Si", 0.6527, 0.7732, 0.8023], ["Si", 0.7081, 0.7554, 0.9403], ["Si", 0.5933, 0.9602, 0.5313], ["Si", 0.9845, 0.8286, 0.698], ["Ga", 0.3994, 0.7462, 0.7849], ["O", 0.7378, 0.8289, 0.6685], ["O", 0.5997, 0.2546, 0.7198], ["O", 0.8, 0.7282, 0.5998], ["O", 0.144, 0.6098, 0.9745], ["O", 0.6433, 0.4113, 0.6551], ["O", 0.1063, 0.1176, 0.98], ["Si", 0.0301, 0.1058, 0.9364], ["O", 0.2954, 0.8064, 0.7501], ["Si", 0.3496, 0.9199, 0.5279]]}, "definitions": "The barrier for holes is the channel's valence edge less the insulator's, and that for electrons is the insulator's conduction edge less the channel's. By our own rule, the glass's valence edge passes over one filled level for every 20 anions, which in oxides usually puts it 0.2 to 0.7 eV under the highest, and with nitrogen can put it further. Its conduction edge passes over up to as many empty levels that are spread over fewer than ten atoms.", "run_times": ["r²SCAN and HSE06 on the channel's crystal in our DFT code (8 atoms): 91 s on 16 vCPUs (AMD EPYC).", "melt, quench and vibrations of the glass with PET-MAD, 6 runs (120 atoms): 1,147 to 1,505 s each on 4 vCPUs (Intel Xeon).", "r²SCAN relaxation of the glass in our DFT code, 6 runs (120 atoms): 167 to 395 s each on 16 vCPUs (AMD EPYC).", "levels of the glass in our DFT code, once with HSE06 and twice with dielectric-dependent PBE0, 6 runs (120 atoms): 233 to 493 s each on 16 vCPUs (AMD EPYC, Intel Xeon).", "melt and quench of the insulator on the channel with PET-MAD, 10 runs (263 atoms): 577 to 1,723 s each on 16 vCPUs (AMD EPYC, Intel Xeon).", "r²SCAN relaxation of the stack in our DFT code, 10 runs (263 atoms): 332 to 849 s each on 16 vCPUs (Intel Xeon)."]}